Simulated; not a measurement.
{"formula": "YSc3Ga4", "space_group": "P4/mmm", "property": "electric field gradients and quadrupole couplings", "method": {"name": "r²SCAN", "program": "dft", "known_error": "In our tests on 74 crystals, 83 quadrupole couplings of various elements lay typically 10% from the measured ones, and within 25% four times in five, though small ones can be far off."}, "notes": ["The gradients are for atoms at rest. Vzz is the tensor's principal value of largest size. A coupling is the size of eQVzz/h, for the isotope's tabulated quadrupole moment Q (Stone, IAEA, INDC(NDS)-0833, 2021). A site's number counts its element's sites in the structure's order."], "caution": "Some of these results are doubtful; see the notes after them.", "values": {"sites": {"Y": {"Vzz_1e21_V_per_m2": -1.08, "asymmetry": 0.0}, "Sc1": {"Vzz_1e21_V_per_m2": 0.06, "asymmetry": 0.0, "isotope": "45Sc", "quadrupole_coupling_size_MHz": 0.297, "highest_NQR_line_MHz": 0.064}, "Sc2": {"Vzz_1e21_V_per_m2": -0.13, "asymmetry": 0.0, "isotope": "45Sc", "quadrupole_coupling_size_MHz": 0.666, "highest_NQR_line_MHz": 0.143}, "Sc3": {"Vzz_1e21_V_per_m2": 0.55, "asymmetry": 0.0, "isotope": "45Sc", "quadrupole_coupling_size_MHz": 2.92, "highest_NQR_line_MHz": 0.625}, "Ga": {"Vzz_1e21_V_per_m2": 0.53, "asymmetry": 0.89, "Vzz_axis": "at right angles to c", "isotope": "69Ga", "quadrupole_coupling_size_MHz": 2.18, "highest_NQR_line_MHz": 1.23}}}, "structure": {"cell": {"a": 4.807, "c": 6.806}, "sites": [["Y", "1a", 0, 0, 0], ["Sc", "1b", 0, 0, 0.5], ["Sc", "1c", 0.5, 0.5, 0], ["Sc", "1d", 0.5, 0.5, 0.5], ["Ga", "4i", 0, 0.5, 0.2625]], "relaxed_in": "r²SCAN", "starting_structure": "a calculated one from the Alexandria database"}, "ground_state": {"method": "r²SCAN", "program": "dft", "energy_above_hull_meV_per_atom": 89, "magnetic_order": "none"}, "notes_on_the_results": {"notes": ["By Löwdin's projections, Ga's p orbital along the axis of Vzz holds 0.82 electrons, and the two across it 0.81 each on average. These counts move charge from anions to cations, so they compare only between sites with like neighbours, and to about 0.03 electron. In our tests an imbalance of under 0.2 electron followed the gradient poorly.", "At Y, Sc1, Sc2 and Sc3, a coarser mesh of k-points may change the gradient by up to a quarter, or by 0.04 × 10²¹ V/m² where it is small.", "Where the asymmetry is near 1, Vzz's sign and axis say little."]}, "run_times": {"this_property": ["r²SCAN single point with electric field gradients (8 atoms, 2,592 k-points): 19 s on 16 vCPUs (AMD EPYC).", "r²SCAN single point with electric field gradients (8 atoms, 1,210 k-points): 24 s on 4 vCPUs (AMD EPYC).", "r²SCAN single point (8 atoms, 500 k-points): 26 s on 4 vCPUs (AMD EPYC).", "Together these used 8.4 vCPU-minutes."]}}